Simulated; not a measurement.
{"formula": "Sc5MgRu6", "space_group": "Immm", "property": "optical response and colour of a metal", "method": {"name": "r²SCAN", "program": "dft", "known_error": "In our tests on 21 metals, its reflectance near 633 nm missed the measured one by 4 percentage points in the median, but by 19 to 28 in copper, TiN and AuAl₂, and in an earlier test by 38 in VN."}, "notes": ["The spectrum is that of independent particles, without local fields or spin–orbit coupling. The free electrons' damping isn't calculated, but taken as 0.1 eV. The transitions between bands are smeared by 0.1 eV, and their lifetimes, which would smooth peaks and dips, are left out.", "A reflectance is a flat surface's at normal incidence, and the colour is that of its mirror reflection in daylight. They and ε are means over polarisations. The film is free-standing and has that mean ε, and the sunlight is AM1.5G. The sphere is far smaller than the wavelength, and a value for a range is a mean over photon energy. The dip is the lowest clear local minimum from 390 to 750 nm, and its place is only rough.", "The lowest plasmon is taken as the first energy at which ε₁ rises through zero with an ε₂ under 2, or under 5 if that zero is sharp. The strongest peak of energy loss can lie far higher. Over 8 eV ε₁ often grazes zero, so the plasmon can be many eV wide, and another zero could have counted. Its energy hasn't been tested against measurement."], "structure": {"cell": {"a": 4.492, "b": 6.36, "c": 13.492}, "sites": [["Sc", "2a", 0, 0, 0], ["Sc", "4i", 0, 0, 0.3384], ["Sc", "4j", 0.5, 0, 0.1684], ["Mg", "2d", 0.5, 0, 0.5], ["Ru", "4h", 0, 0.2551, 0.5], ["Ru", "8l", 0, 0.2491, 0.1667]], "relaxed_in": "r²SCAN", "starting_structure": "a calculated one from the Alexandria database"}, "values": {"unscreened_plasma_energy_of_free_electrons_eV": 5.18, "least_unscreened_plasma_energy_over_polarisations_eV": 4.53, "polarisation_of_plasmon_and_onset": "along b", "lowest_plasmon_eV": 11.05, "interband_onset_eV": null, "reflectance_percent": {"450 nm": 40, "550 nm": 28, "633 nm": 51, "650 nm": 58}, "permittivity_at_633_nm": {"ε1": -3.6, "ε2": 5.5}, "dip_in_reflectance": {"wavelength_nm": 560, "reflectance_percent": 27}, "interband_ε2": {"0.5 eV": 123, "0.75 eV": 42, "1 eV": 17, "1.25 eV": 9.9, "1.5 eV": 7.1, "2 eV": 5.1, "3 eV": 12, "5 eV": 13}, "plasmonic_quality_−ε1/ε2_at_633_nm": 0.66, "colour_CIELAB": {"L*": 64, "a*": 15, "b*": -8, "C*": 18}, "sunlight_absorbed_by_an_opaque_piece_percent": 34, "daylight_through_a_10_nm_film_percent": 52, "width_of_hyperbolic_range_eV": 0.0, "absorption_of_a_small_sphere_in_water_um2_per_um3": {"400 to 700 nm": 20, "700 to 1350 nm": 4.5}, "mean_interband_ε2_from_800_to_2500_nm": 30}, "ground_state": {"method": "r²SCAN", "program": "dft", "energy_above_hull_meV_per_atom": 60, "magnetic_order": "none"}, "notes_on_the_results": {"notes": ["The free electrons' plasma energy is 5.18 eV (4.7 along a, 6.2 along b and 4.5 along c). The plasmon is given for light polarised along b, where the crystal conducts best. That polarisation's ε₁ first rises through zero at 2.09 eV, but with an ε₂ of 5.6 that is too damped to count as a plasmon. The lowest zero that is sharp, or has little loss, is the plasmon at 11.05 eV.", "Up to 8 eV, the mean ε₂ of the transitions between bands has a local peak of 19 at 4.5 eV. For light polarised along b, the ε₂ of the transitions between bands is already over 1 at 0.3 eV, the lowest energy that is looked at, so no onset is given. A clear window, in which it stays under 1 just above the plasmon, is looked for only where the plasmon lies under 5 eV.", "At 633 nm, depending on the polarisation, it reflects 51% along a, 49% along b and 54% along c, a contrast of 5 points.", "Between 0.5 and 5 eV, a small sphere of it in water absorbs with its most prominent peak at 1.99 eV, where its cross-section for each volume is 39 μm² per μm³ and ε is −3.3 + 5.3i for the polarisation that absorbs most. The sphere's plasmon needs ε₁ near −3.5 and a small ε₂.", "From 4.31 eV to 4.48 eV, ε₁ is negative for one polarisation and positive for another. But to count as hyperbolic it has to be larger in size than ε₂ in both, and no such range is 0.05 eV wide. Within that stretch it comes nearest at 4.40 eV, where ε is −0.11 + 18i along a, 1.1 + 18i along b and −1.1 + 18i along c."]}, "run_times": {"this_property": ["r²SCAN single point with independent-particle optics (12 atoms, 320 k-points, 160-point k-mesh for the optics, 196 bands, k·p interpolation between the k-points): 3.3 min on 4 vCPUs (AMD EPYC)."]}}